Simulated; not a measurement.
{"formula": "BaIrO2", "space_group": "Cmcm", "property": "relaxed structure and formation energy", "method": {"name": "r²SCAN", "program": "dft", "known_error": "On oxides and halides in our tests, it missed measured formation enthalpies by 0.07 eV per atom and volumes by 1% on average. Its competing phases and elements may have used one too. Put on one zero, their energies agreed within 0.13 meV per atom in nine of ten, but about one magnetic run in fifty ended in another state."}, "notes": ["A learned potential took the relaxation's first steps, and DFT finished it. No distortion of lower symmetry was looked for, except any that an order of spins or orbitals brings, so the crystal may be unstable against one.", "The values with spin–orbit coupling rest on a further run, with no atom moved and the spins started along c. All the others leave it out.", "The hull is built from a list of measured and predicted phases of these elements, in the same method. Most of those were relaxed by a learned potential and then loosely by DFT, which in a few left the potential's cell as it was.", "In our tests the cohesive energies of 22 transition metals missed by 0.4 eV per atom on average, and a compound carries its elements' errors in proportion.", "The states at the Fermi level are averaged over about 0.1 eV.", "The formation energy is relative to bcc Ba, fcc Ir and O₂ molecules.", "Our list of phases has no other structure of this formula, so none was compared.", "Without a U, r²SCAN can turn an insulating oxide or halide with moments into a metal.", "r²SCAN can give a metal moments that are too large, or that the real one lacks, and can choose the wrong order."], "caution": "Some of these results are doubtful; see the notes after them.", "structure": {"cell": {"a": 5.687, "b": 9.411, "c": 5.165}, "sites": [["Ba", "4c", 0, 0.3473, 0.25], ["Ir", "4a", 0, 0, 0], ["O", "8g", 0.2291, 0.0921, 0.25]], "relaxed_in": "r²SCAN", "before_relaxation": {"source": "a calculated one from the Alexandria database", "space_group": "Cmcm", "cell": {"a": 5.726, "b": 9.562, "c": 5.247}, "sites": [["Ba", "4c", 0, 0.3467, 0.25], ["Ir", "4a", 0, 0, 0], ["O", "8g", 0.2279, 0.0917, 0.25]]}}, "values": {"formation_energy_eV_per_atom": -1.761, "energy_above_hull_meV_per_atom": 112, "cohesive_energy_eV_per_atom": 5.47, "band_gap_eV": 0.0, "states_at_fermi_level_per_eV_per_atom": 0.23, "unenhanced_sommerfeld_coefficient_mJ_per_K2_per_mol_of_atoms": 0.54, "density_g_per_cm3": 8.69, "volume_Å3_per_atom": 17.28, "magnetic_order": "antiferromagnetic", "kind_of_order_is_decided_in_this_method": false, "net_moment_μB_per_formula_unit": 0.0, "formation_energy_with_spin_orbit_eV_per_atom": -1.759, "band_gap_with_spin_orbit_eV": 0.0, "states_at_fermi_level_with_spin_orbit_per_eV_per_atom": 0.35, "dimensions_of_bonding": 3, "is_polar": false, "nearest_neighbours_Å": {"Ir–O": 2.03, "Ba–O": 2.73}, "neighbours": {"Ba": "8 O (2 at 2.73, 2 at 2.77 and 4 at 3.06 Å) [distorted BaO₈ cube]", "Ir": "4 O at 2.03 Å and 2 Ir at 2.58 Å [IrO₄ square, angles 80 to 100°]", "O": "2 Ir at 2.03 Å (79° apart) and 4 Ba (1 at 2.73, 1 at 2.77 and 2 at 3.06 Å)"}, "shortest_distances_of_other_pairs_Å": {"Ba–Ir": 3.44, "Ba–Ba": 3.86}, "lowest_mixture_of_other_formulas": [{"formula": "Ba5Ir2O9", "space_group": "P321", "share_of_atoms": 0.571, "formation_energy_eV_per_atom": -2.23, "structure_is_by_analogy": true}, {"formula": "Ba4Ir3O10", "space_group": "Cmce", "share_of_atoms": 0.304, "formation_energy_eV_per_atom": -1.971, "structure_is_from": "the Materials Project"}, {"formula": "Ir", "share_of_atoms": 0.125}], "energy_above_that_mixture_meV_per_atom": 112}, "notes_on_the_results": {"notes": ["Through its 8 O, Ba shares faces with 2 Ba, edges with 6 Ba and 6 Ir, and corners with 4 Ba and 4 Ir. Through its 4 O, Ir shares edges with 6 Ba and 2 Ir, and corners with 4 Ba.", "The magnetic order is undecided, since the lowest states are too close to rank with confidence.", "Its electrons could fill whole bands, but these overlap the next by at least 1.02 eV.", "Spin–orbit coupling takes its largest spin moment from 0.23 to 0.15 μB."]}, "run_times": {"relaxation_and_ground_state": ["The learned potential PET-MAD, first guess at the structure, which DFT may not use (8 atoms): 9 s on 4 vCPUs (AMD EPYC).", "r²SCAN single point, 14 runs: from 4 s (8 atoms, 216 k-points, light settings) to 1.8 min (16 atoms, 576 k-points, spin-polarised) on 4 vCPUs, summing to 4.9 min.", "r²SCAN single point, 6 runs (spin-polarised): from 5 s (16 atoms, 126 k-points, light settings) to 90 s (32 atoms, 288 k-points) on 16 vCPUs (AMD EPYC), summing to 2.9 min.", "r²SCAN relaxation (8 atoms, 256 k-points, spin-polarised, 6 steps): 33 s on 4 vCPUs (Intel Xeon 6975P-C).", "r²SCAN single point with band energies (32 atoms, 288 k-points, bands at 146 k-points, spin-polarised): 95 s on 16 vCPUs (AMD EPYC).", "r²SCAN single point with density of states (32 atoms, 36 k-points, 288-point k-mesh for the density of states, spin-polarised): 75 s on 16 vCPUs (AMD EPYC).", "r²SCAN+SOC single point with density of states (32 atoms, 36 k-points, 288-point k-mesh for the density of states): 25 min on 16 vCPUs (AMD EPYC).", "Together these used 8.5 vCPU-hours."]}}